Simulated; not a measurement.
{"formula": "NH4Fe(HCO2)Cl2", "space_group": "C2/c", "property": "effective masses", "method": {"name": "r²SCAN+U+rVV10 without spin–orbit coupling or phonons, as the bare bands' conductivity masses, averaged over each edge's carriers at 300 K", "program": "The DFT code and BoltzTraP2 26.3.1"}, "notes": ["A carrier's mass is the harmonic mean over directions.", "The distance to the next band is the least at one k-point, among the states within 0.1 eV of the edge.", "A density-of-states mass is that of one band with both spins which would hold as many carriers.", "The moments are held in their order, which a real crystal may have lost at 300 K. Another order, even of nearly the same energy, can halve or double a heavy mass.", "Values are capped at 50 mₑ. A heavier mass is only rough, and the interpolation's noise can make it far too light.", "These masses can depend strongly on the U, and with the same U two codes differed by a quarter in one of our tests. Real carriers in such a crystal may hop as small polarons, which are left out.", "The remaining notes are on the crystal's structure and ground state.", "In our tests on oxides, the gap in r²SCAN with a U missed measured ones by 0.5 eV on average, and was about as often too wide as too narrow.", "r²SCAN+U+rVV10 can choose the wrong magnetic order, or give one to a crystal that really has none."], "caution": "Some of these results are doubtful; see the notes after them.", "structure": {"cell": {"a": 7.842, "b": 11.04, "c": 6.912, "beta": 108.2}, "sites": [["N", "4e", 0, 0.3291, 0.25], ["H", "4e", 0, 0.6693, 0.25], ["H", "8f", 0.0182, 0.2757, 0.3779], ["H", "8f", 0.1089, 0.3843, 0.2675], ["Fe", "4a", 0, 0, 0], ["C", "4e", 0, 0.7686, 0.25], ["O", "8f", 0.0071, 0.1799, 0.59], ["Cl", "8f", 0.2326, 0.0466, 0.3324]], "relaxed_in": "r²SCAN+U+rVV10 (U = 2.5 eV on Fe)", "starting_structure": "a measured one from the Crystallography Open Database"}, "values": {"electron_mass_mₑ": 10, "electron_masses_by_direction_mₑ": {"at 14° from c": 6.8, "along b": 9.2, "at 14° from the normal to the bc plane": 23}, "electron_density_of_states_mass_mₑ": 6.5, "effective_density_of_conduction_states_at_300_K_per_cm3": 4.2e+20, "conduction_bottom_at": "Γ", "distance_to_the_next_conduction_band_of_its_spin_eV": 0.07, "distance_to_the_conduction_bottom_of_the_other_spin_eV": 0.7, "hole_mass_mₑ": 31, "hole_masses_by_direction_mₑ": {"along c": 11, "normal to the bc plane": "over 50", "along b": "over 50"}, "hole_density_of_states_mass_mₑ": 19, "effective_density_of_valence_states_at_300_K_per_cm3": 2.1e+21, "valence_top_at": "Γ", "distance_to_the_next_valence_band_of_its_spin_eV": 0.0, "distance_to_the_valence_top_of_the_other_spin_eV": 0.5}, "ground_state": {"method": "r²SCAN+U+rVV10", "program": "dft", "energy_above_hull_meV_per_atom": 47, "magnetic_order": "ferromagnetic", "kind_of_order_is_decided_in_this_method": false}, "notes_on_the_results": {"notes": ["Holes, whose edge lies at Γ: 11.3 mₑ along c, 120 normal to the bc plane and 830 along b, with a harmonic mean of 30.6. Their density-of-states mass, that of one band with both spins which would hold as many carriers as all their valleys do, is 19.2 mₑ. At the edge's own wavevector, the next band of its spin lies 0.33 eV lower. Among the states within 0.1 eV of the edge, that vertical distance falls to zero. The other spin's edge lies about 0.50 eV lower.", "The interpolation failed our checks on a uniform k-mesh of 192 points, so these masses are from one of 504, with any finer points near the band edges.", "The remaining notes are on the crystal's structure and ground state.", "The magnetic order is undecided, since the lowest states are too close to rank with confidence."], "on_the_method": {"known_error": "We have no test on magnets or on bands as narrow as its electrons' and holes', whose masses depend strongly on the functional and the U, and whose real carriers often hop as small polarons."}}, "run_times": {"this_property": ["r²SCAN+U+rVV10 single point with band energies, 16 runs (24 atoms, 160 k-points, spin-polarised): from 14 s (bands at 5 k-points) to 1.7 min (bands at 383 k-points) on 16 vCPUs (AMD EPYC), summing to 11 min.", "BoltzTraP2, band interpolation and Boltzmann transport (24 atoms, 6 bands, 597 irreducible k-points): 33 s on 4 vCPUs (AMD EPYC).", "BoltzTraP2, band interpolation and Boltzmann transport (24 atoms, 6 bands, 2,298 irreducible k-points): 3.2 min on 32 vCPUs (Intel Xeon).", "Together these used 4.8 vCPU-hours."]}}